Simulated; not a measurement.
{"formula": "ErAs", "space_group": "Fm-3m", "property": "band gap", "method": {"name": "HSE06, without phonons or spin–orbit coupling", "program": "our DFT code", "known_error": "In our tests HSE06 closed several narrow gaps, of up to 0.3 eV, and an optical one of 0.75 eV. A zero can also be false where the real crystal has a lower symmetry."}, "notes": ["The remaining notes are on the crystal's structure and ground state.", "Er is calculated as trivalent, with its 4f electrons held in the core, so their moment and levels are left out. Its PAW file is pslibrary's, regenerated with an added f projector that was set by agreement with VASP."], "values": {"band_gap_eV": 0.0}, "structure": {"cell": {"a": 5.746}, "sites": [["Er", "4a", 0, 0, 0], ["As", "4b", 0.5, 0.5, 0.5]], "relaxed_in": "r²SCAN", "starting_structure": "a measured one from the Crystallography Open Database"}, "ground_state": {"method": "r²SCAN", "program": "our DFT code", "energy_above_hull_meV_per_atom": 0, "band_gap_eV": 0.0, "magnetic_order_without_4f_moments": "none"}, "run_times": {"this_property": ["Our DFT code, HSE06 single point with band energies (2 atoms, 7×7×7 k-mesh, bands at 1 k-point): 16 s on 16 vCPUs (AMD EPYC)."]}}